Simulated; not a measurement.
{"formula": "Li2HfAsP", "space_group": "P3m1", "property": "relaxed structure and formation energy", "method": {"name": "r²SCAN", "program": "dft", "known_error": "On compounds other than oxides and halides in our tests, it missed measured formation enthalpies by 0.06 eV per atom and volumes by 1.6% on average. Its competing phases and elements may have used any of our builds. Put on one zero, their energies agreed within 0.13 meV per atom in nine of ten, but about one magnetic run in fifty ended in another state."}, "notes": ["A learned potential took the relaxation's first steps, and DFT finished it. No distortion of lower symmetry was looked for, except any that an order of spins or orbitals brings, so the crystal may be unstable against one.", "The values with spin–orbit coupling rest on a further run, with no atom moved. All the others leave it out.", "The hull is built from a list of measured and predicted phases of these elements, in the same method. Most of those were relaxed by a learned potential and then loosely by DFT, which in a few left the potential's cell as it was.", "In our tests the cohesive energies of 22 transition metals missed by 0.4 eV per atom on average, and a compound carries its elements' errors in proportion.", "A label such as Li1 counts that element's sites, in the structure's order.", "Our list of phases has no other structure of this formula, so none was compared."], "caution": "Some of these results are doubtful; see the notes after them.", "values": {"formation_energy_eV_per_atom": -1.026, "energy_above_hull_meV_per_atom": 3, "cohesive_energy_eV_per_atom": 4.18, "band_gap_eV": 0.0, "states_at_fermi_level_per_eV_per_atom": 0.04, "unenhanced_sommerfeld_coefficient_mJ_per_K2_per_mol_of_atoms": 0.09, "density_g_per_cm3": 5.65, "volume_Å3_per_atom": 17.53, "magnetic_order": "none", "formation_energy_with_spin_orbit_eV_per_atom": -1.025, "band_gap_with_spin_orbit_eV": 0.0, "states_at_fermi_level_with_spin_orbit_per_eV_per_atom": 0.05, "dimensions_of_bonding": 3, "is_polar": true, "nearest_neighbours_Å": {"Li–P": 2.45, "Li–As": 2.48, "Hf–P": 2.67}, "neighbours": {"Li1": "3 P at 2.45 Å and 1 As at 2.69 Å [LiP₃As tetrahedron, angles 105 to 114°]", "Li2": "3 As at 2.48 Å and 1 P at 2.64 Å [LiAs₃P tetrahedron, angles 104 to 115°]", "Hf": "3 P at 2.67 Å and 3 As at 2.74 Å [HfP₃As₃ octahedron]", "As": "4 Li (3 at 2.48 and 1 at 2.69 Å) and 3 Hf at 2.74 Å", "P": "4 Li (3 at 2.45 and 1 at 2.64 Å) and 3 Hf at 2.67 Å"}, "shortest_distances_of_other_pairs_Å": {"Li–Li": 2.79, "Li–Hf": 3.3, "Hf–Hf": 3.89}, "lowest_mixture_of_other_formulas": [{"formula": "Li2HfAs2", "space_group": "P-3m1", "share_of_atoms": 0.5, "formation_energy_eV_per_atom": -0.99, "structure_is_from": "OQMD"}, {"formula": "Li2HfP2", "space_group": "P-3m1", "share_of_atoms": 0.5, "formation_energy_eV_per_atom": -1.068, "structure_is_from": "OQMD"}], "energy_above_that_mixture_meV_per_atom": 3}, "structure": {"cell": {"a": 3.894, "c": 6.676}, "sites": [["Li", "1a", 0, 0, 0], ["Li", "1b", "1/3", "2/3", 0.2473], ["Hf", "1c", "2/3", "1/3", 0.6374], ["As", "1a", 0, 0, 0.4029], ["P", "1b", "1/3", "2/3", 0.8523]], "relaxed_in": "r²SCAN", "before_relaxation": {"source": "a calculated one from the Open Quantum Materials Database", "space_group": "P3m1", "cell": {"a": 3.873, "c": 6.638}, "sites": [["Li", "1a", 0, 0, 0], ["Li", "1b", "1/3", "2/3", 0.2459], ["Hf", "1c", "2/3", "1/3", 0.6396], ["As", "1a", 0, 0, 0.4011], ["P", "1b", "1/3", "2/3", 0.8553]]}}, "notes_on_the_results": {"notes": ["The states at the Fermi level are averaged over about 0.1 eV. Its bands overlap so little that this average may be what gives it most of them, so they and the Sommerfeld coefficient are only rough.", "Through its 1 As and 3 P, Li1 shares edges with 3 Li and 3 Hf, and corners with 6 Li (Li–P–Li 105°) and 6 Hf. Through its 3 As and 1 P, Li2 shares edges with 3 Li and 3 Hf, and corners with 6 Li (Li–As–Li 104°) and 6 Hf. Through its 3 As and 3 P, Hf shares edges with 6 Li and 6 Hf, and corners with 12 Li.", "The formation energy is relative to bcc Li, hcp Hf, black As (not its usual form) and black P (measured enthalpies usually start from red P or else from white P, which lies higher).", "No moments survive from a start with parallel spins.", "It has no gap, as the valence and conduction bands overlap, by at least 0.14 eV.", "With spin–orbit coupling it has no gap, as the valence and conduction bands overlap by at least 0.23 eV. Without it there is none, as they overlap by at least 0.14 eV. The two overlaps come from different k-points, so a change in them needn't all be the coupling's.", "Its bands, in r²SCAN, touch or overlap only slightly, and that functional can close a real gap."]}, "run_times": {"relaxation_and_ground_state": ["The learned potential PET-MAD, first guess at the structure, which DFT may not use (5 atoms): 16 s on 4 vCPUs (Intel Xeon).", "r²SCAN single point, 4 runs (5 atoms): from 9 s (450 k-points, light settings) to 19 s (1,352 k-points) on 4 vCPUs (Intel Xeon), summing to 55 s.", "r²SCAN relaxation (5 atoms, 450 k-points, 5 steps): 15 s on 4 vCPUs (Intel Xeon).", "r²SCAN single point with band energies, 2 runs (5 atoms, 600 k-points): 12 s (bands at 33 k-points) and 29 s (bands at 320 k-points) on 4 vCPUs (Intel Xeon).", "r²SCAN single point with band energies (5 atoms, 600 k-points, bands at 943 k-points): 13 s on 16 vCPUs (Intel Xeon).", "r²SCAN single point with density of states (5 atoms, 243 k-points, 1,944-point k-mesh for the density of states): 10 s on 4 vCPUs (Intel Xeon).", "r²SCAN+SOC single point with density of states (5 atoms, 243 k-points, 1,944-point k-mesh for the density of states): 16 s on 16 vCPUs (Intel Xeon).", "r²SCAN+SOC single point with band energies (5 atoms, 243 k-points, bands at 9 k-points): 17 s on 4 vCPUs (Intel Xeon).", "Together these used 18 vCPU-minutes."]}}